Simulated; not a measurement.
{"formula": "Pr2TmCuS5", "space_group": "Cmc2_1", "property": "band gap", "method": {"name": "HSE06, without phonons or spin–orbit coupling", "program": "our DFT code", "known_error": "In our tests on 80 compounds of Cu or Ag, HSE06 missed the measured gap by 0.35 eV on average, and was usually too narrow."}, "notes": ["Real 4f levels can lie within the gap, and absorb light below it.", "Coordinates of k are in the reciprocal axes of the conventional cell.", "The remaining notes are on the crystal's structure and ground state.", "Pr and Tm are calculated as trivalent, with their 4f electrons held in the core, so those moments and levels are left out. Their PAW files are pslibrary's, regenerated with an added f projector that was set by agreement with VASP.", "Tm's empty 4f level may really lie below the conduction band, and narrow the gap."], "values": {"band_gap_eV": 0.95, "gap_type": "indirect", "valence_top_at": "Γ", "conduction_bottom_at": "zone-boundary point k = (0, 1, 0)", "least_direct_gap_eV": 1.05, "least_direct_gap_at": "zone-boundary point k = (0, 1, 0)"}, "structure": {"cell": {"a": 3.924, "b": 16.825, "c": 11.685}, "sites": [["Pr", "4a", 0, 0.1091, 0], ["Pr", "4a", 0, 0.1234, 0.3758], ["Tm", "4a", 0, 0.1946, 0.6762], ["Cu", "4a", 0, 0.4428, 0.2326], ["S", "4a", 0, 0.0439, 0.6311], ["S", "4a", 0, 0.2891, 0.018], ["S", "4a", 0, 0.3118, 0.3333], ["S", "4a", 0, 0.3548, 0.6845], ["S", "4a", 0, 0.4988, 0.907]], "relaxed_in": "r²SCAN", "starting_structure": "a calculated one from the Alexandria database"}, "ground_state": {"method": "r²SCAN", "program": "our DFT code", "energy_above_hull_meV_per_atom": 4, "band_gap_eV": 0.49, "magnetic_order_without_4f_moments": "none"}, "run_times": {"this_property": ["Our DFT code, HSE06 single point with band energies (18 atoms, 81 k-points, bands at 4 k-points): 7.7 min on 32 vCPUs (Intel Xeon).", "Our DFT code, HSE06 single point (18 atoms, 81 k-points): 2.8 min on 32 vCPUs (Intel Xeon).", "Together these used 5.6 vCPU-hours."]}}